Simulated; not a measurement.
{"formula": "RbHgInI4", "space_group": "C2/m", "property": "relaxed structure and formation energy", "method": {"name": "r²SCAN+rVV10", "program": "our DFT code"}, "notes": ["The values with spin–orbit coupling rest on a further run, with no atom moved. All the others leave it out. In our tests on six compounds, our DFT code and VASP differed by 0.01 eV per atom on average in the coupling's effect on the formation energy.", "The hull is built from a list of measured and predicted phases of these elements, in the same method. Most of those were relaxed by a learned potential and then loosely by DFT, which in a few left the potential's cell as it was.", "A label such as I1 counts that element's sites, in the structure's order.", "The formation energy is relative to bcc Rb, solid Hg, fcc In and solid I₂.", "Our list of phases has no other structure of this formula, so none was compared.", "The gap of a halide in r²SCAN+rVV10 is typically 25 to 35% too narrow, by our tests."], "values": {"formation_energy_eV_per_atom": -0.808, "energy_above_hull_meV_per_atom": 64, "cohesive_energy_eV_per_atom": 2.24, "band_gap_eV": 1.61, "gap_is_direct": false, "least_direct_gap_eV": 1.77, "density_g_per_cm3": 4.75, "volume_Å3_per_atom": 45.33, "magnetic_order": "none", "formation_energy_with_spin_orbit_eV_per_atom": -0.786, "band_gap_with_spin_orbit_eV": 1.61, "least_direct_gap_with_spin_orbit_eV": 1.76, "dimensions_of_bonding": 3, "is_polar": false, "nearest_neighbours_Å": {"In–I": 2.72, "Hg–Hg": 3.3, "Rb–I": 3.65}, "neighbours": {"Rb": "9 I at 3.65 to 4.42 Å", "Hg": "1 Hg at 3.30 Å and 1 I at 3.56 Å (Hg–Hg–I 73°) [2 more I at 3.72 Å]", "In": "4 I (1 at 2.72, 2 at 2.73 and 1 at 2.76 Å) [InI₄ tetrahedron]", "I1": "1 In at 2.72 Å and 2 Rb at 3.65 and 4.42 Å", "I2": "1 In at 2.76 Å, 1 Hg at 3.56 Å and 3 Rb (1 at 3.86 and 2 at 4.28 Å)", "I3": "1 In at 2.73 Å and 2 Rb at 3.77 and 3.79 Å"}, "lowest_mixture_of_other_formulas": [{"formula": "RbInI4", "space_group": "R3c", "share_of_atoms": 0.857, "formation_energy_eV_per_atom": -1.017, "structure_is_from": "the Materials Project"}, {"formula": "Hg", "share_of_atoms": 0.143}], "energy_above_that_mixture_meV_per_atom": 64}, "structure": {"cell": {"a": 18.167, "b": 8.214, "c": 8.943, "beta": 107.99}, "sites": [["Rb", "4i", 0.2028, 0, 0.2319], ["Hg", "4i", 0.4899, 0, 0.1773], ["In", "4i", 0.1533, 0, 0.6902], ["I", "4i", 0.0501, 0, 0.8547], ["I", "4i", 0.3, 0, 0.9042], ["I", "8j", 0.1288, 0.267, 0.4996]], "relaxed_in": "r²SCAN+rVV10", "before_relaxation": {"source": "a calculated one from the Alexandria database", "space_group": "C2/m", "cell": {"a": 20.543, "b": 8.583, "c": 8.871, "beta": 108.28}, "sites": [["Rb", "4i", 0.2147, 0, 0.2477], ["Hg", "4i", 0.474, 0, 0.1719], ["In", "4i", 0.1527, 0, 0.6962], ["I", "4i", 0.0657, 0, 0.8757], ["I", "4i", 0.2874, 0, 0.8985], ["I", "8j", 0.1334, 0.2571, 0.4986]]}}, "notes_on_the_results": {"notes": ["DFT reaches this structure both by itself and after a learned potential has taken the relaxation's first steps. No distortion of lower symmetry was looked for, except any that an order of spins or orbitals brings, so the crystal may be unstable against one.", "The crystal's strongest bonds, judged by their lengths, formed layers before its relaxation, and now form a three-dimensional network. A bond that joins them, Hg–I, has shortened from 3.84 to 3.56 Å.", "No moments survive from a start with parallel spins.", "The band gap is indirect, from a point near k = (0.01, 0.43, 0.5) to a point near k = (0.59, 0, 0.2). The least direct gap lies at a point near k = (0.59, 0, 0.2). Here k is in the reciprocal axes of the conventional cell."], "on_the_method": {"known_error": "On compounds with a large volume per atom in our tests, it missed measured formation enthalpies by 0.06 eV per atom and volumes by 1.7% on average. Its competing phases and elements may have used any of our builds. Put on one zero, their energies agreed within 0.13 meV per atom in nine of ten, but about one magnetic run in fifty ended in another state."}}, "run_times": {"relaxation_and_ground_state": ["The learned potential PET-MAD, first guess at the structure, which DFT may not use (14 atoms): 13 s on 4 vCPUs (AMD EPYC).", "Our DFT code, r²SCAN+rVV10 single point, 3 runs (14 atoms): from 14 s (12 k-points) to 31 s (15 k-points, spin-polarised) on 4 vCPUs (Intel Xeon), summing to 74 s.", "Our DFT code, r²SCAN+rVV10 relaxation, 5 runs (14 atoms): from 6 s (16 k-points, 2 steps) to 28 s (16 k-points, 9 steps) on 16 vCPUs (Intel Xeon), summing to 69 s.", "Our DFT code, r²SCAN+rVV10 single point with band energies, 3 runs (14 atoms, 16 k-points): from 7 s (bands at 17 k-points) to 32 s (bands at 37 k-points) on 16 vCPUs (Intel Xeon), summing to 60 s.", "Our DFT code, r²SCAN+rVV10+SOC single point with band energies (14 atoms, 12 k-points, bands at 12 k-points): 28 s on 16 vCPUs (Intel Xeon).", "Together these used 48 vCPU-minutes."]}}